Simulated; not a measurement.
{"formula": "C16H13N3O3", "space_group": "R3", "property": "relaxed structure and formation energy", "method": {"name": "r²SCAN+rVV10", "program": "dft", "known_error": "On molecular and organic crystals with hydrogen in our tests, none with a Hubbard U, it put 14 formation energies 0.1 eV per atom below their measured enthalpies, and made volumes 5% too small, on average. Its competing phases and elements may have used any of our builds. Put on one zero, their energies agreed within 0.13 meV per atom in nine of ten, but about one magnetic run in fifty ended in another state."}, "notes": ["The hull is built from a list of measured and predicted phases of these elements, in the same method. Most of those were relaxed by a learned potential and then loosely by DFT, which in a few left the potential's cell as it was.", "The formation energy leaves out zero-point energy, which matters with so much hydrogen.", "The cohesive energy is relative to free atoms, and not to free molecules.", "An organic compound can lie far above the hull and still keep, since its bonds change only over high barriers.", "The groups are judged by their atoms' distances, and leave out bonds to metals.", "A label such as C1 counts that element's sites, in the structure's order.", "The formation energy is relative to graphite, H₂ molecules, O₂ molecules and N₂ molecules.", "Our list of phases has no other structure of this formula, so none was compared.", "In a crystal of molecules, the gap in r²SCAN+rVV10 was typically 35 to 45% narrower than by G₀W₀ in our tests."], "structure": {"cell": {"a": 15.307, "c": 5.016}, "sites": [["C", "3a", 0, 0, 0], ["C", "9b", 0.0026, 0.8704, 0.7122], ["C", "9b", 0.0287, 0.542, 0.4613], ["C", "9b", 0.0417, 0.8104, 0.6483], ["C", "9b", 0.0493, 0.1744, 0.0728], ["C", "9b", 0.0558, 0.5018, 0.6668], ["H", "3a", 0, 0, 0.2168], ["H", "9b", -0.0001, 0.4378, 0.7792], ["H", "9b", 0.0094, 0.7579, 0.4845], ["H", "9b", 0.1323, 0.0724, 0.604], ["H", "9b", 0.158, 0.7741, 0.7448], ["O", "9b", 0.156, 0.0141, 0.2535], ["N", "9b", 0.0425, 0.9379, 0.9162]], "relaxed_in": "r²SCAN+rVV10", "before_relaxation": {"source": "a measured one from the Crystallography Open Database", "space_group": "R3", "cell": {"a": 15.486, "c": 5.077}, "sites": [["C", "3a", 0, 0, 0], ["C", "9b", 0.0025, 0.8709, 0.7123], ["C", "9b", 0.0313, 0.5427, 0.4604], ["C", "9b", 0.0412, 0.8126, 0.6486], ["C", "9b", 0.048, 0.1724, 0.0675], ["C", "9b", 0.058, 0.5031, 0.6619], ["H", "3a", 0, 0, 0.197], ["H", "9b", 0.0076, 0.4483, 0.7574], ["H", "9b", 0.0135, 0.7659, 0.5086], ["H", "9b", 0.135, 0.082, 0.6169], ["H", "9b", 0.1519, 0.7814, 0.7493], ["O", "9b", 0.156, 0.0146, 0.2447], ["N", "9b", 0.0429, 0.9391, 0.9148]]}}, "values": {"formation_energy_eV_per_atom": -0.15, "energy_above_hull_meV_per_atom": 235, "cohesive_energy_eV_per_atom": 5.2, "band_gap_eV": 3.01, "gap_is_direct": false, "least_direct_gap_eV": 3.02, "density_g_per_cm3": 1.45, "volume_Å3_per_atom": 9.69, "magnetic_order": "none", "covalent_groups_of_non_metals_per_formula_unit": {"C16H13N3O3": 1}, "dimensions_of_bonding": 0, "is_polar": true, "nearest_neighbours_Å": {"C–H": 1.08, "C–O": 1.24, "C–N": 1.36}, "neighbours": {"C1": "1 H at 1.09 Å and 3 N at 1.46 Å", "C2": "1 H at 1.08 Å, 1 C at 1.36 Å and 1 N at 1.36 Å (C–C–N 120°)", "C3, C4 and C6": "1 H at 1.08 Å and 2 C at 1.36 to 1.43 Å (C–C–C 119 to 121°)", "C5": "1 O at 1.24 Å, 1 N at 1.42 Å and 1 C at 1.43 Å", "H1, H2, H3, H4 and H5": "1 C at 1.08 to 1.09 Å", "O": "1 C at 1.24 Å", "N": "3 C (1 at 1.36, 1 at 1.42 and 1 at 1.46 Å)"}, "lowest_mixture_of_other_formulas": [{"formula": "C", "share_of_atoms": 0.443}, {"formula": "NH3·H2O", "space_group": "Pbca", "share_of_atoms": 0.4, "formation_energy_eV_per_atom": -0.675}, {"formula": "NH4CH2O2N", "space_group": "Ibam", "share_of_atoms": 0.157, "formation_energy_eV_per_atom": -0.731, "structure_is_from": "the Materials Project"}], "energy_above_that_mixture_meV_per_atom": 235}, "measured": ["Measured at 125 K: a = 15.486 Å and c = 5.077 Å (Al-Harbi et al., Dalton transactions, 2013; COD 7021993). The relaxed volume is 3.5% smaller. In the measured cell, the relaxed fractional coordinates put every atom but H within 0.05 Å of its measured place, and every H within 0.19 Å. A measured place of H is often rough, above all where it was found with X-rays, which hardly see H and put it too near the atom that it is bonded to.", "Measured: volume 10.04 Å³/atom (125 K, diffraction)."], "notes_on_the_results": {"notes": ["DFT reaches this structure both by itself and after a learned potential has taken the relaxation's first steps. No distortion of lower symmetry was looked for, except any that an order of spins or orbitals brings, so the crystal may be unstable against one.", "The strongest bonds, judged by their lengths, form separate C₁₆H₁₃O₃N₃ groups, and the shortest contact between those is H–O at 2.08 Å. Between atoms other than H it is C–O at 3.07 Å.", "No moments survive from a start with parallel spins.", "The band gap is indirect, from a point near k = (0.95, 0.02, 0.1) to a point near k = (0.04, 0.96, 0.02). At their nearest, the two edges' k-points lie 0.15 Å⁻¹ apart. The least direct gap lies at a point near k = (0.03, 0.97, 0). Here k is in the reciprocal axes of the conventional cell."]}, "run_times": {"relaxation_and_ground_state": ["The learned potential PET-MAD, first guess at the structure, which DFT may not use (35 atoms): 17 s on 4 vCPUs (Intel Xeon).", "r²SCAN+rVV10 single point, 2 runs (35 atoms, 32 k-points, spin-polarised): 6 s each on 16 vCPUs (AMD EPYC).", "r²SCAN+rVV10 relaxation, 4 runs (35 atoms): from 7 s (20 k-points, 6 steps) to 28 s (32 k-points, 12 steps) on 16 vCPUs, summing to 58 s.", "r²SCAN+rVV10 single point with band energies, 3 runs (35 atoms, 32 k-points): from 7 s (bands at 59 k-points) to 15 s (bands at 57 k-points) on 16 vCPUs, summing to 29 s.", "Together these used 28 vCPU-minutes."]}}